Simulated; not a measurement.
{"formula": "Ag6W3O8(TeO3)4", "space_group": "C2/c", "property": "point defect", "of": {"defect": "Te on Ag's site", "site": ["Ag", "8f", 0.1062, 0.15, 0.7025]}, "method": {"name": "r²SCAN supercell at one k-point, searched from several starting structures in PBEsol, corrected for its size, and set against HSE06's band edges", "program": "VASP 6.6.1, with our DFT code for the band edges and the permittivity, and pydefect 0.10.1 for the correction"}, "notes": ["The remaining notes are on the crystal's structure and ground state.", "r²SCAN puts Cu's and Ag's filled d levels too high, so such a compound's gap is typically 0.8 to 1.5 eV too narrow, and can close.", "With spin–orbit coupling a gap in r²SCAN is usually too narrow, so it needn't be nearer the real one than the gap without."], "caution": "Some of these results are doubtful; see the notes after them.", "values": {"host_band_gap_eV": 3.89, "stable_charges": [3, 1, -1], "transition_levels": [{"charges": "+3/+1", "above_valence_band_eV": 1.64, "below_conduction_band_eV": 2.25}, {"charges": "+1/-1", "above_valence_band_eV": 2.05, "below_conduction_band_eV": 1.84}], "formation_energy_with_fermi_level_at_valence_band_top_eV": {"+5": -1.83, "+3": -2.48, "+2": -0.6, "+1": 0.8, "0": 2.97, "-1": 4.89}, "formation_energy_with_fermi_level_in_mid_gap_eV": 2.74, "growth_for_these_energies": {"chemical_potentials_from_elements_at_0_K_eV": {"Te": -1.57, "Ag": -0.01}, "in_equilibrium_with": ["the phases into which the crystal would decompose, in its place", "solid WO₃ from the Materials Project", "solid Ag₁₃O₆Te (structure by analogy)", "solid AgTeO₃ from the Materials Project", "solid Ag₂WTe₄O₁₂ (structure by analogy)"]}, "capture_of_a_carrier": {"charge_before": 0, "captures": "electron", "zero_phonon_line_eV": 1.97, "relaxation_energy_eV": 0.59, "mean_phonon_energy_meV": 44, "huang_rhys_factor": null, "classical_barrier_to_nonradiative_capture_eV": 0.8, "emission_peak_if_radiative_eV": 1.38, "emission_width_at_300_K_eV": 0.46}}, "structure": {"cell": {"a": 29.822, "b": 6.733, "c": 9.532, "beta": 91.77}, "sites": [["Ag", "8f", 0.0289, 0.1014, 0.4054], ["Ag", "8f", 0.1062, 0.15, 0.7025], ["Ag", "8f", 0.1846, 0.1819, 0.9814], ["W", "4e", 0, 0.5645, 0.25], ["W", "8f", 0.1648, 0.3074, 0.344], ["Te", "8f", 0.08, 0.3584, 0.037], ["Te", "8f", 0.2293, 0.3687, 0.6455], ["O", "8f", 0.0296, 0.3053, 0.1482], ["O", "8f", 0.0329, 0.2726, 0.6518], ["O", "8f", 0.0463, 0.4968, 0.8893], ["O", "8f", 0.0828, 0.1156, 0.9465], ["O", "8f", 0.1248, 0.1861, 0.2304], ["O", "8f", 0.1473, 0.4392, 0.8369], ["O", "8f", 0.1499, 0.2374, 0.5163], ["O", "8f", 0.2075, 0.367, 0.1743], ["O", "8f", 0.2091, 0.0567, 0.336], ["O", "8f", 0.2278, 0.4119, 0.4474]], "relaxed_in": "r²SCAN", "starting_structure": "a measured one from the Crystallography Open Database"}, "ground_state": {"method": "r²SCAN", "program": "our DFT code", "energy_above_hull_meV_per_atom": 10, "magnetic_order": "none"}, "notes_on_the_results": {"notes": ["Charges from +5 to −1 were calculated, in a supercell of 132 atoms whose images lie 11.7 Å apart. There, at one mean-value k-point, away from Γ, VASP relaxed 29 defect structures with PBEsol, and then, with r²SCAN, the best at each charge that the defect held. A relaxation stops, often at its first step in the second functional, once it is predicted to gain under 4 meV more in the first or 8 meV in the second, and that gain is counted. One that runs out of steps may have up to 50 meV left. The size correction (after Kumagai and Oba) uses a static permittivity of 17 to 28 by axis. Of three sites it is on the one that is lowest at a charge of +3, by 0.13 and 0.42 eV in PBEsol. Its other charges were started only there, and on another site its levels may differ.", "Aligned by the mean electrostatic potential, HSE06's valence-band top lies 0.78 eV below r²SCAN's, and its conduction-band bottom 0.37 eV above r²SCAN's, whose gap is 2.73 eV with the supercell's settings. These values leave out spin–orbit coupling, which narrows the ground state's gap by 0.11 eV. Unless it is said below, a deep level stays put while those edges move, so its depth changes by that edge's shift.", "The level (+3/+1) takes more than one electron at once (negative U), and there the charge +2 lies 0.25 eV higher. The level (+1/−1) takes more than one electron at once (negative U), and there the charge 0 lies 0.13 eV higher.", "At a charge of +3, it has 4 O at 1.92 to 2.46 Å, where Ag had 5 O at 2.31 to 2.61 Å (of which 1 O is now 2.72 Å away), and lies 0.5 Å off the site. At a charge of +1, it has 4 O at 2.12 to 2.44 Å, where Ag had 5 O at 2.31 to 2.61 Å (of which 2 O are now 3.15 to 3.35 Å away), and lies 0.9 Å off the site. At a charge of −1, it has 2 O at 2.14 to 2.23 Å and 1 Ag at 2.60 Å, where Ag had 5 O at 2.31 to 2.61 Å (of which 4 O are now 3.07 to 4.27 Å away), and lies 1.7 Å off the site.", "At a charge of +5 it or the atoms near it can rearrange, but the best such structure that was found misses being stable by 0.65 eV where it comes nearest: it has 5 O at 1.91 to 2.48 Å, where Ag had 5 O at 2.31 to 2.61 Å, and lies 0.3 Å off the site, and one O atom has moved 1.1 Å off its site, and two O have formed a bond of 1.48 Å.", "By these energies the crystal can't form from O₂ at 1000 K and 1 bar (−1.10 eV for O), so, of the growths that its competing phases allow, the one that needs the least of that gas is taken, whether or not it is the best. These energies put the crystal 10 meV per atom above its competing phases of other formulas, which is within the functional's error, so it is taken as level with them, which narrows the chemical potentials' range or fixes them.", "At a charge of 0 the defect can capture an electron from the conduction-band bottom, which frees 1.97 eV. The atoms then move, by 8.3 amu^½ Å in mass-weighted distance, and give 0.59 eV to phonons, so the emission peaks at 1.38 eV. Of that relaxation, 0.21 eV is the correction for the cell's size, mostly for the ions' polarisation beyond it. The motion and its forces are only those within the cell. By the forces that set off that motion, the phonons' mean energy is 44 meV, and so the Huang–Rhys factor is 13. That makes the band 0.38 eV wide at half its height in the cold, and 0.46 eV at 300 K. The two states' parabolas cross 0.80 eV up, which is the classical barrier to capture without light. Any error in HSE06's gap passes into these energies. This capture is at the level (0/−1), 1.92 eV above the valence-band top and 1.97 eV below the conduction-band bottom. That isn't among the levels above, since the state at a charge of 0 misses being stable by 0.13 eV where it comes nearest. In that state, with one unpaired electron and 44% of the atoms' spin on one Te, it has 2 O at 2.11 to 2.19 Å, where Ag had 5 O at 2.31 to 2.61 Å (of which 4 O are now 2.84 to 4.21 Å away), and lies 1.6 Å off the site. Stiff modes rule the phonons' mean energy, and far softer ones the atoms' motion, so that Huang–Rhys factor can't be trusted. The electron is taken from its band's edge, though by this method it first traps itself in this crystal, by 0.75 eV, which would lower the zero-phonon line by as much. In our tests in GaN, this method's emission peaks were 0.15 to 0.9 eV too low.", "With the Fermi level at the valence-band top, the formation energy is −0.49 eV at a charge of +4. By these runs that charge is never stable, and in a larger cell the defect may not keep it.", "With the Fermi level less than 0.83 eV above the valence-band top its energy is below zero, so it would form until it had pushed the Fermi level back.", "The size correction reaches 1.7 eV, so the energy at a charge of +5 is less sure. Only the nearest neighbours are listed, so longer bonds may be left out. In such a compound of W, HSE06's gap may be too wide as well as too narrow, and the levels' depths err with it. The edges' error also passes into the formation energies of charged states, and of those with a shallow or localised carrier.", "The remaining notes are on the crystal's structure and ground state.", "The ground state's band edges weren't searched for again with spin–orbit coupling, so its gap with that may be too wide."], "on_the_method": {"known_error": "This sort of defect wasn't checked systematically, but donors' levels deeper than 0.1 eV were 0.4 eV from measured ones on average, and anion vacancies' 0.6 eV; formation energies were 0.5 eV off for Schottky and Frenkel pairs, nearly all in halides, and a like calculation of neutral oxygen vacancies was 0.8 eV off."}}, "run_times": {"this_property": ["Our DFT code, r²SCAN single point (66 atoms, 15 k-points): 19 s on 16 vCPUs (AMD EPYC).", "Our DFT code, HSE06 single point with band energies (66 atoms, 6 k-points, bands at 5 k-points): 8.6 min on 32 vCPUs (AMD EPYC).", "Our DFT code, r²SCAN single point with band energies (66 atoms, 25 k-points, bands at 4 k-points): 22 s on 16 vCPUs (AMD EPYC).", "Our DFT code, r²SCAN DFPT Γ-point phonons, permittivity and Born charges with their ground state (66 atoms, 25 k-points, further k-points of its own for the field's response): 34 min on 16 vCPUs (AMD EPYC).", "pydefect, finite-size charge corrections, 34 runs: 2 to 4 s each on 4 vCPUs, summing to 97 s.", "Its runs, timed or not, include those on the perfect crystal, and any on an element, but not those behind its hull of competing phases."]}}